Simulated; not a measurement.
{"formula": "NpAsTe", "space_group": "P2_1/m", "property": "Bader charges", "method": {"name": "r²SCAN+rVV10, with Bader's analysis of the density", "program": "our DFT code", "known_error": "In our tests on over 100 crystals, our DFT code's and VASP's mean charges of an element differed by 0.01 e in the median, and by about 0.3 e at most, in perchlorates, where our DFT code's match a calculation with all the electrons."}, "notes": ["A Bader charge is not an oxidation state: in a salt it's usually smaller, and in an alloy it also counts how the atoms share the space.", "Our own script averages the atoms' charges, and gives any maximum of the density on a bond between two like atoms of a non-metal or metalloid to those atoms.", "Electrons between the atoms, as in an electride, count as an atom's unless the density has a maximum there.", "The values leave out spin–orbit coupling.", "The remaining notes are on the crystal's structure and ground state.", "A partly filled 5f shell has several states in r²SCAN, and a calculation can end in one that is up to 0.1 eV per atom above the lowest, with another gap and another ranking of the magnetic orders. In our tests, r²SCAN's volumes for metals with moments on uranium, plutonium or americium ran from 6% too small to 15% too large. An order of the 5f electrons can distort a crystal far more here than it really does: in our tests it strained a cubic one by 3.5%.", "The ground state's moments on neptunium are the spins alone, without the orbital moments that spin–orbit coupling brings. The real moments on neptunium, and their order, may be quite different, and in many such metals they vanish.", "DFT can miss strong correlation in the 5f bands of neptunium, so the real states at the Fermi level may be quite different.", "r²SCAN+rVV10 can give a metal moments that are too large, or that the real one lacks, and can choose the wrong order."], "values": {"mean_charges_e": {"Np": 1.58, "As": -0.61, "Te": -0.97}, "mean_basin_volumes_Å3": {"Np": 21.2, "As": 23.9, "Te": 33.1}}, "structure": {"cell": {"a": 4.162, "b": 4.134, "c": 9.082, "beta": 91.31}, "sites": [["Np", "2e", 0.239, 0.25, 0.2531], ["As", "2e", 0.7152, 0.25, 0.9994], ["Te", "2e", 0.2537, 0.25, 0.626]], "relaxed_in": "r²SCAN+rVV10", "starting_structure": "a calculated one from the Materials Project"}, "ground_state": {"method": "r²SCAN+rVV10", "program": "our DFT code", "energy_above_hull_meV_per_atom": 0, "magnetic_order": "antiferromagnetic"}, "notes_on_the_results": {"notes": ["The remaining notes are on the crystal's structure and ground state.", "The crystal's relaxation began in space group P4/nmm with 6 atoms in the primitive cell, and didn't keep that symmetry."]}, "run_times": {"this_property": ["Our DFT code, r²SCAN+rVV10 single point with Bader charges (12 atoms, 300 k-points, spin-polarised): 8.9 min on 32 vCPUs (AMD EPYC)."]}}